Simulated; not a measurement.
{"material": "amorphous Ge₅₀Ga₁₆S₃₄", "nominal_atomic_percent": {"Ga": 16.0, "Ge": 50.0, "S": 34.0}, "how_its_cells_were_made": "A learned potential (a NEP) cooled 6 melts of about 100 atoms (starting temperature 1200 K) at 0.7 K/ps, under 0.3 GPa, and another, PET-MAD, annealed them. VASP, in r²SCAN+rVV10 without spin, then relaxed each glass's atoms and volume at 0 K. The melts were cooled under a load, which was chosen to bring six trial glasses near their measured densities. So fast a quench leaves more disorder than a real glass has, and the composition may really crystallise or unmix.", "cell": "Number 6 of 6. One cell's values scatter about the glass's.", "atoms_in_the_cell": {"Ga": 16, "Ge": 50, "S": 34}, "structure": {"method": "A learned potential's quench, last relaxed in r²SCAN+rVV10 by our DFT code.", "cubic_cell_side_angstrom": 13.119, "positions_angstrom": {"Ga": [[8.41, 1.72, 3.96], [7.18, 4.31, 10.15], [6.51, 10.4, 1.89], [9.09, 1.74, 7.91], [5.48, 0.47, 1.12], [8.36, 11.77, 12.06], [3.07, 0.82, 11.56], [1.47, 6.65, 0.54], [12.07, 6.14, 3.36], [7.41, 12.18, 7.58], [6.77, 5.55, 0.81], [2.13, 2.86, 1.36], [4.28, 5.53, 12.09], [5.06, 9.12, 7.48], [5.5, 3.39, 3.59], [9.71, 12.86, 1.76]], "Ge": [[11.39, 10.89, 4.15], [10.18, 0.35, 9.56], [1.85, 9.04, 3.36], [9.3, 5.54, 9.93], [1.1, 7.28, 9.92], [12.42, 9.29, 11.45], [9.29, 3.9, 4.69], [0.43, 11.21, 10.41], [3.06, 10.17, 5.21], [0.1, 2.38, 4.75], [5.65, 5.79, 8.91], [1.03, 9.72, 6.61], [0.5, 4.81, 10.02], [9.47, 5.93, 7.54], [9.28, 8.66, 1.22], [12.05, 10.97, 6.57], [5.65, 0.47, 8.52], [13.04, 1.67, 0.91], [10.15, 3.66, 6.95], [2.45, 2.98, 5.1], [3.44, 10.24, 12.8], [2.85, 4.74, 6.79], [11.52, 3.79, 3.68], [10.89, 7.62, 6.47], [12.18, 12.46, 8.69], [12.55, 3.18, 6.93], [5.1, 12.73, 10.82], [3.12, 8.24, 1.32], [0.51, 13.05, 5.07], [9.31, 9.69, 3.53], [5.26, 10.14, 10.96], [11.62, 8.95, 0.63], [10.93, 5.0, 13.0], [0.59, 5.25, 7.56], [11.2, 4.17, 10.67], [1.67, 9.59, 8.94], [7.37, 6.83, 6.39], [11.05, 3.06, 1.43], [5.24, 5.45, 6.49], [7.41, 8.92, 4.91], [12.28, 6.63, 1.03], [3.97, 1.58, 6.77], [12.96, 10.21, 2.3], [0.22, 7.4, 6.42], [1.75, 12.04, 12.39], [0.62, 12.44, 1.51], [1.72, 2.49, 10.13], [0.44, 1.36, 8.33], [10.59, 1.83, 11.54], [8.89, 6.43, 0.11]], "S": [[8.68, 7.33, 11.17], [1.41, 8.36, 11.95], [6.82, 0.4, 12.3], [12.92, 1.49, 11.75], [6.74, 7.86, 8.42], [8.73, 11.65, 9.79], [6.05, 1.19, 3.23], [7.62, 9.78, 13.06], [2.04, 12.8, 3.26], [6.07, 4.08, 12.19], [11.92, 7.76, 9.89], [9.03, 1.92, 1.51], [7.08, 2.2, 9.04], [5.97, 3.36, 5.86], [3.84, 10.37, 8.98], [10.43, 12.11, 12.91], [3.25, 3.91, 3.17], [6.38, 10.58, 6.22], [3.93, 1.92, 0.3], [3.88, 6.48, 10.08], [8.03, 11.74, 2.94], [10.23, 9.62, 7.21], [5.94, 8.67, 3.22], [3.49, 3.17, 8.39], [8.79, 0.19, 6.22], [2.25, 4.67, 12.79], [10.31, 7.36, 4.26], [11.08, 13.05, 3.54], [6.89, 4.97, 2.93], [0.95, 6.94, 4.27], [4.6, 11.52, 1.46], [1.98, 0.17, 7.07], [3.8, 8.02, 6.06], [5.05, 7.11, 0.44]]}}, "density": {"method": "The volume that VASP's r²SCAN+rVV10 gave after the learned potential's quench.", "known_error": "It was about 4% under the measured density in 32 chalcogenide glasses and films.", "g_per_cm3": 4.29}, "thermal_conductivity": {"method": "Calculated by the harmonic theory of Allen and Feldman, in r²SCAN+rVV10 without spin, by our plane-wave PAW DFT code. That relaxed the cell's atoms again at its volume, to 0.003 eV/Å, and found its force constants by perturbation theory, at 420 eV and Γ. They were interpolated to 4×4×4 wavevectors, with the long-ranged forces of the Born charges. A mode's diffusivity sums its couplings to the others by the heat flux, and we gave that sum's delta function a Gaussian's standard deviation of 0.62 meV, which is four spacings of the lower half of the modes. The modes have Bose–Einstein statistics, and the structure is frozen at every temperature. Anharmonicity, the long free paths of sound waves, any electrons' heat and a film's interfaces are left out.", "known_error": "It usually reads low, and it failed its check on changes. For about 35 chalcogenide glasses and films at room temperature, it gave a median of about 0.75 of the measured value, and 0.6 to 1.15 for eight in ten. Most bulk selenides read about 0.7, as did Ge₂Sb₂Te₅, the best-measured film, while one laboratory's films and two Te-rich glasses mostly read high. It followed the changes among bulk Ge–Ga–Se glasses, but among like tellurides it did worse than assuming none. Other temperatures are unchecked, and many such glasses soften or crystallise below 600 K.", "at_300_k_w_per_m_k": 0.319, "along_x_y_and_z_at_300_k_w_per_m_k": [0.309, 0.304, 0.345], "by_temperature_w_per_m_k": {"100 K": 0.257, "150 K": 0.291, "200 K": 0.306, "250 K": 0.314, "300 K": 0.319, "400 K": 0.324, "500 K": 0.327, "600 K": 0.328}}, "dielectric_response": {"method": "Perturbation theory in r²SCAN+rVV10 by our DFT code, on one shifted k-point, with the ions' part from the harmonic modes at Γ. One soft mode can dominate that part in a cell.", "known_error": "These weren't checked against measurements, and defect levels in a quenched cell's gap can inflate them. In 99 chalcogenide cells the electronic constant was a median 6% above that of a method in VASP, and the static one 9%. In this cell, the program warned that the k-points may be too few for this response.", "electronic_dielectric_constant": 16.4, "static_dielectric_constant": 26.1, "mean_born_charges_e": {"Ga": 2.63, "Ge": 0.88, "S": -2.53}}, "run_times": ["r²SCAN+rVV10 relaxation, perturbation theory with a field and Allen–Feldman sums in our DFT code (100 atoms): 915 s on 16 vCPUs (AMD EPYC)."]}